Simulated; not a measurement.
{"formula": "Pb2Nb2O3(SeO3)4", "space_group": "C2/c", "property": "an insulator's quasiparticle gap, as photoemission measures it", "method": {"name": "G₀W₀, starting from the crystal as relaxed in r²SCAN", "program": "dft", "settings": {"start": "PBE"}, "as_run": ["G₀W₀ from PBE, by the DFT code, on the structure that r²SCAN relaxed in the DFT code, with the screening's full dependence on frequency and without spin–orbit coupling or phonons."], "by_quantity": ["band gap, least direct gap: G₀W₀ from PBE"], "in_general": "One step of many-body perturbation theory corrects a starting functional's band edges for screened exchange and correlation. Excitons, phonons and spin–orbit coupling, which usually lower absorption edges, are left out. Started from r²SCAN it averaged 0.1 eV above 24 simple solids' measured gaps, and started from HSE06 0.3, scattering by 0.2. From r²SCAN, shallow filled d levels left gaps too narrow, by 1.4 eV in CuCl and 0.5 in ZnO, probably partly because our basis is incomplete. The DFT code calculates the quasiparticle levels. Our own scripts extrapolate them in plane waves and k-points, interpolate the corrections onto the crystal's denser bands, and for heavy atoms may estimate spin–orbit coupling from its effect in r²SCAN.", "caveats": ["One step of GW depends on its start. From PBE it usually leaves gaps too narrow, most with shallow filled d levels, or where it more than doubles PBE's gap."]}, "notes": ["G₀W₀ from PBE, by the DFT code, on the structure that r²SCAN relaxed in the DFT code, with the screening's full dependence on frequency and without spin–orbit coupling or phonons."], "values": {"band_gap_by_G₀W₀_from_PBE_in_eV": 4.55, "least_direct_gap_by_G₀W₀_from_PBE_in_eV": 4.59, "excess_of_the_least_direct_gap_over_the_band_gap_by_G₀W₀_from_PBE_in_eV": 0.04}, "structure": {"cell": {"a": 26.686, "b": 7.062, "c": 7.706, "beta": 94.37}, "sites": [["Pb", "8f", 0.2033, 0.1111, 0.3125], ["Nb", "8f", 0.071, 0.492, 0.2385], ["Se", "8f", 0.0797, 0.0754, 0.5147], ["Se", "8f", 0.1888, 0.3911, 0.9384], ["O", "4e", 0, 0.4974, 0.25], ["O", "8f", 0.0747, 0.2286, 0.6891], ["O", "8f", 0.0754, 0.2236, 0.3363], ["O", "8f", 0.0753, 0.4259, 0.0149], ["O", "8f", 0.1407, 0.0221, 0.5307], ["O", "8f", 0.1485, 0.4957, 0.2866], ["O", "8f", 0.217, 0.2343, 0.813], ["O", "8f", 0.2339, 0.4373, 0.4515]], "relaxed_in": "r²SCAN", "starting_structure": "a measured one from the Crystallography Open Database"}, "notes_on_the_results": {"notes": ["Band gap by G₀W₀: 4.55 eV, indirect, from a point near k = (0.47, 0.42, −0.15) to Γ. The least direct gap is 4.59 eV, at a point near k = (0.13, 0.37, −0.08). Other k-points, in another valley or along a flat band, lie so near an edge in energy that whether the gap is direct is too close to tell. Taken at face value, the valence band is 0.04 eV lower at a point near k = (0.5, 0.33, 0.33) than at a point near k = (0.47, 0.42, −0.15), and the conduction band is 0.01 eV higher at a point near k = (0, 0.28, 0.06) than at Γ. Here k is in the reciprocal axes of the conventional cell.", "In PBE, G₀W₀'s two edge states lie 2.77 eV apart. With bare exact exchange in place of PBE's exchange and correlation they would lie 12.1 eV apart, so screening takes back 7.6 eV. The quasiparticles' weights Z are 0.76 at the top and 0.77 at the bottom.", "Convergence: 9 k-points, with the screening and the empty bands cut off at 100 eV, give an unconverged 4.36 eV. Extrapolating the mesh, from 4 and 9 points, changes that by 0.00 eV. Extrapolating the basis, by runs with harder PAW files and cutoffs of up to 260 eV on a coarser mesh, and by a remainder that is fitted to higher cutoffs in small cells, changes it by +0.20 eV. The numerical error is about ±0.06 eV, mostly from the basis.", "Spin–orbit coupling narrows r²SCAN's gap by 0.03 eV."], "on_the_method": {"caveats": ["The numerical error is about ±0.06 eV, mostly from the basis."], "uncertainty_of_the_calculation": {"band gap": "0.06 eV"}}}, "run_times": {"this_calculation": ["G₀W₀@PBE quasiparticle energies with their ground state, 3 runs (46 atoms): from 2.5 min (1 k-point, 1,993 bands, 105 eV screening cutoff) to 22 min (1 k-point, 3,709 bands, 165 eV screening cutoff) on 16 vCPUs, summing to 37 min.", "G₀W₀@PBE quasiparticle energies with their ground state, 2 runs (46 atoms): 10 min (9 k-points, 1,852 bands, 100 eV screening cutoff) and 25 min (1 k-point, 7,117 bands, 260 eV screening cutoff) on 60 vCPUs (AMD EPYC).", "G₀W₀@PBE quasiparticle energies with their ground state (46 atoms, 1 k-point, 1,852 bands, 100 eV screening cutoff): 3.6 min on 4 vCPUs (AMD EPYC).", "r²SCAN single point with band energies, 2 runs (46 atoms, 15 k-points): 9 s (bands at 3 k-points) and 19 s (bands at 4 k-points) on 16 vCPUs.", "r²SCAN+SOC single point with band energies (46 atoms, 15 k-points, with a search for the band edges over many further k-points): 64 s on 16 vCPUs (Intel Xeon).", "Together these used 45 vCPU-hours."]}}